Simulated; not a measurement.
{"material": "amorphous Al₈₀Zr₂₀ oxynitride with 16% N", "family": "silicate glasses and oxynitrides", "design": {"base": "Al", "second": "Zr", "second_percent": 20, "third": null, "third_percent": 0, "fourth": null, "fourth_percent": 0, "nitrogen": 16}, "nominal_atomic_percent": {"Al": 32.24, "N": 9.55, "O": 50.15, "Zr": 8.06}, "method": "One cell of this glass, which learned potentials quenched from the melt and DFT then relaxed. One cell's values scatter about the glass's. Springs kept the hot anions from pairing. So fast a quench leaves more disorder than a real glass has, and the composition may really crystallise or unmix. VASP then calculated the cells in r²SCAN+rVV10 at one k-point, without spin. A cell counts as relaxed if no force is over 0.15 eV/Å. A learned potential proposes how the ions follow a strain or a field, and directions in which it slides are pinned. That can leave one cell's modulus a fifth too high. The moduli are Voigt's averages, an upper bound. Neighbours are counted within 1.32 times the cation's usual distance to its three nearest anions, and their means are over the cations. The mean bond length averages each kind of bond's median. The formation energy is from the elements' crystals and molecules, whose runs had their own cutoff and k-meshes, with no correction. The electrons' responses are plain r²SCAN's. The spectrum is of independent electrons on a finer mesh, with the empty bands raised by HSE06's shift. Tauc's line is fitted where α is 30,000 to 200,000 per cm, and no gap is given where it ends well below the cells' lowest transitions. The index is at 633 nm, from ε∞ in a finite field, with that spectrum's dispersion.", "check_against_measurements": {"summary": "Against measurements on dense films and bulk glasses of oxides and oxynitrides, this method's mean error, and its root-mean-square error in a change, were: density 1% low and 5% (45 cases); Young's modulus 18% low and 21% (29 cases); index 1% high and 3% (34 cases); dielectric constant κ 3% low and 37% (76 cases); Tauc gap 13% low and 23% (31 cases, and 1 with no value). Over amorphous materials of all sorts, they were 1% high and 2% for 50 bond lengths, and 1% high and 13% for 53 coordination numbers. No formation energy or thermal conductivity was compared.", "properties": {"density": {"bar": "met", "least_change_taken_as_resolved": "12%"}, "Young's modulus": {"bar": "missed, with an error in a change of 21% (23% among films), against a bar of 11% and 64% for predicting no change", "least_change_taken_as_resolved": "26%"}, "refractive index": {"bar": "missed, with an error in a change of 4.1% among films, against a bar of 3.5% and 19% for predicting no change", "least_change_taken_as_resolved": "7%"}, "dielectric constant κ": {"bar": "missed, with an error in a change of 37% (45% among films), against a bar of 15% and 90% for predicting no change", "least_change_taken_as_resolved": "57%"}, "Tauc gap": {"bar": "missed, with an error in a change of 23%, against a bar of 9% and 39% for predicting no change", "least_change_taken_as_resolved": "26%"}, "mean bond length": {"bar": "missed, with an error in a change of 2.7% among films, against a bar of 2% and 22% for predicting no change", "least_change_taken_as_resolved": "4%"}, "mean coordination number": {"bar": "missed, with an error in a change of 13% (15% among films), against a bar of 10% and 69% for predicting no change", "least_change_taken_as_resolved": "17%"}}}, "atoms_in_the_cell": {"Al": 31, "N": 9, "O": 49, "Zr": 8}, "density_g_per_cm3": 3.48, "youngs_modulus_gpa": 144.961, "mean_coordination": 4.641, "mean_bond_length_angstrom": 1.882, "formation_energy_ev_per_atom": -2.97, "static_dielectric_constant": 9.221, "refractive_index": 1.83, "tauc_gap_ev": 4.694, "bulk_modulus_gpa": 121.14, "shear_modulus_gpa": 55.73, "electronic_dielectric_constant": 3.261, "hse06_gap_between_levels_at_gamma_ev": 4.384, "failures": [], "structure_from_the_learned_potential": {"cubic_cell_side_angstrom": 10.573, "positions_angstrom": {"Al": [[3.089, 3.921, 7.726], [0.288, 4.884, 7.209], [5.007, 1.838, 6.219], [5.236, 9.216, 1.874], [1.279, 4.327, 10.127], [10.312, 0.168, 7.877], [3.669, 7.923, 8.354], [9.963, 1.931, 10.569], [9.815, 10.285, 5.29], [8.792, 0.289, 2.786], [0.665, 5.241, 2.507], [0.234, 9.851, 1.503], [2.316, 7.808, 1.011], [7.951, 2.169, 8.833], [4.33, 3.158, 10.499], [10.019, 6.818, 5.067], [2.127, 4.595, 4.848], [1.567, 9.011, 6.111], [3.236, 5.611, 2.723], [4.656, 9.692, 5.541], [7.226, 10.354, 7.318], [3.964, 5.803, 10.131], [2.146, 1.68, 9.305], [2.914, 9.514, 3.358], [8.353, 4.661, 6.461], [1.964, 1.522, 6.152], [8.085, 5.211, 3.215], [1.48, 9.111, 9.142], [7.456, 8.325, 4.087], [5.931, 4.842, 1.443], [6.152, 7.628, 6.673]], "N": [[0.81, 0.139, 6.289], [3.047, 4.262, 9.638], [9.58, 6.124, 6.693], [6.673, 0.852, 8.785], [7.393, 8.536, 7.658], [7.619, 5.821, 1.342], [4.758, 3.546, 7.033], [6.547, 5.798, 6.39], [3.728, 5.447, 4.466]], "O": [[10.313, 9.015, 8.443], [6.611, 8.406, 2.58], [4.663, 8.56, 7.052], [0.112, 4.8, 8.921], [4.578, 10.316, 3.591], [9.242, 7.286, 10.269], [9.75, 1.193, 4.103], [8.576, 3.087, 10.37], [5.979, 0.326, 6.152], [7.598, 3.447, 7.643], [1.037, 2.578, 10.402], [6.039, 8.75, 0.185], [9.123, 9.238, 1.769], [5.117, 0.297, 1.202], [8.853, 0.176, 6.745], [9.955, 3.553, 6.441], [9.646, 4.318, 2.763], [0.35, 5.168, 0.765], [8.542, 6.852, 3.988], [4.982, 3.101, 1.578], [7.859, 5.709, 8.911], [3.505, 9.414, 9.349], [2.123, 2.43, 7.711], [4.366, 5.787, 1.347], [3.576, 0.824, 6.018], [1.528, 2.863, 5.015], [2.036, 8.195, 7.643], [2.964, 8.963, 5.017], [8.494, 9.71, 4.207], [9.515, 1.329, 8.966], [6.051, 8.401, 5.086], [1.125, 8.907, 0.328], [3.83, 1.605, 9.858], [0.052, 8.446, 5.313], [2.766, 7.084, 10.057], [1.346, 9.933, 2.821], [5.318, 2.536, 4.601], [8.186, 4.157, 4.764], [1.834, 6.688, 2.269], [5.62, 4.417, 10.203], [7.366, 1.248, 2.583], [9.996, 0.887, 1.383], [3.605, 8.567, 1.975], [6.319, 4.788, 3.181], [1.998, 4.92, 6.716], [0.562, 5.546, 4.406], [2.087, 4.236, 2.824], [4.726, 6.446, 8.638], [1.246, 0.267, 9.029]], "Zr": [[6.096, 4.855, 8.153], [8.981, 5.149, 10.487], [7.77, 7.918, 0.906], [5.184, 10.472, 9.797], [5.521, 1.563, 2.83], [8.976, 7.5, 8.201], [5.419, 4.609, 5.02], [10.043, 3.11, 4.471]]}}, "structure_relaxed_by_dft": {"cubic_cell_side_angstrom": 10.572, "positions_angstrom": {"Al": [[3.09, 3.925, 7.726], [0.287, 4.886, 7.202], [5.028, 1.825, 6.229], [5.229, 9.226, 1.87], [1.278, 4.339, 10.12], [10.311, 0.165, 7.879], [3.658, 7.918, 8.353], [9.957, 1.927, 10.571], [9.819, 10.292, 5.286], [8.795, 0.29, 2.789], [0.667, 5.251, 2.507], [0.235, 9.844, 1.501], [2.319, 7.806, 1.009], [7.948, 2.166, 8.833], [4.321, 3.162, 10.507], [10.017, 6.82, 5.057], [2.129, 4.586, 4.845], [1.566, 9.008, 6.106], [3.242, 5.627, 2.737], [4.66, 9.689, 5.543], [7.232, 10.347, 7.32], [3.981, 5.805, 10.128], [2.136, 1.685, 9.307], [2.916, 9.516, 3.36], [8.358, 4.65, 6.461], [1.973, 1.515, 6.152], [8.082, 5.216, 3.212], [1.475, 9.113, 9.145], [7.455, 8.329, 4.081], [5.926, 4.839, 1.453], [6.143, 7.621, 6.677]], "N": [[0.811, 0.138, 6.291], [3.048, 4.265, 9.635], [9.575, 6.122, 6.68], [6.671, 0.84, 8.79], [7.397, 8.525, 7.661], [7.602, 5.832, 1.344], [4.766, 3.537, 7.043], [6.554, 5.794, 6.395], [3.732, 5.446, 4.481]], "O": [[10.309, 9.009, 8.447], [6.615, 8.433, 2.569], [4.668, 8.575, 7.068], [0.117, 4.822, 8.915], [4.584, 10.309, 3.59], [9.238, 7.279, 10.279], [9.755, 1.198, 4.102], [8.57, 3.086, 10.372], [5.995, 0.31, 6.147], [7.595, 3.43, 7.633], [1.024, 2.592, 10.391], [6.001, 8.746, 0.176], [9.124, 9.235, 1.77], [5.108, 0.306, 1.199], [8.855, 0.167, 6.747], [9.957, 3.552, 6.441], [9.641, 4.332, 2.748], [0.365, 5.185, 0.764], [8.537, 6.854, 3.984], [4.99, 3.109, 1.576], [7.877, 5.687, 8.904], [3.479, 9.416, 9.345], [2.136, 2.426, 7.71], [4.364, 5.791, 1.354], [3.59, 0.818, 6.024], [1.539, 2.854, 5.014], [2.027, 8.192, 7.64], [2.97, 8.959, 5.018], [8.494, 9.711, 4.208], [9.506, 1.319, 8.971], [6.046, 8.388, 5.085], [1.118, 8.893, 0.329], [3.819, 1.613, 9.867], [0.059, 8.445, 5.3], [2.78, 7.084, 10.055], [1.348, 9.943, 2.821], [5.335, 2.528, 4.613], [8.195, 4.162, 4.761], [1.833, 6.698, 2.279], [5.602, 4.436, 10.201], [7.366, 1.246, 2.576], [9.997, 0.88, 1.382], [3.6, 8.574, 1.971], [6.323, 4.775, 3.187], [1.997, 4.914, 6.71], [0.554, 5.536, 4.409], [2.088, 4.249, 2.838], [4.719, 6.44, 8.615], [1.239, 0.27, 9.037]], "Zr": [[6.104, 4.845, 8.153], [8.988, 5.152, 10.506], [7.753, 7.931, 0.887], [5.161, 10.476, 9.789], [5.518, 1.562, 2.829], [8.982, 7.487, 8.202], [5.42, 4.602, 5.028], [10.048, 3.122, 4.463]]}}, "run_times": ["melt and quench on the learned potential PET-MAD-S 1.6 (with VASP's single points, to correct its pressure), 6 runs (97 to 104 atoms): 5,369 to 9,700 s each on 4 vCPUs (AMD EPYC).", "r²SCAN+rVV10 relaxation in VASP, 6 runs (97 to 104 atoms): 188 to 534 s each on 16 vCPUs (AMD EPYC, Intel Xeon).", "r²SCAN response to a field in VASP, 4 runs (97 to 104 atoms): 565 to 1,370 s each on 16 vCPUs (AMD EPYC, Intel Xeon).", "r²SCAN+rVV10 force constants in VASP, 4 runs (97 to 104 atoms): 354 to 523 s each on 16 vCPUs (Intel Xeon).", "r²SCAN+rVV10 elastic constants in VASP, 6 runs (97 to 104 atoms): 629 to 1,268 s each on 16 vCPUs (AMD EPYC, Intel Xeon).", "HSE06 levels in VASP, 4 runs (97 to 104 atoms): 58 to 96 s each on 16 vCPUs (AMD EPYC, Intel Xeon).", "r²SCAN optical spectrum in VASP, 4 runs (97 to 104 atoms): 327 to 998 s each on 16 vCPUs (AMD EPYC, Intel Xeon)."]}